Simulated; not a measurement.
{"formula": "Y2Ni5C3", "space_group": "P4/mbm", "property": "optical response and colour of a metal", "method": {"name": "r²SCAN", "program": "dft", "known_error": "In our tests on 21 metals, its reflectance near 633 nm missed the measured one by 4 percentage points in the median, but by 19 to 28 in copper, TiN and AuAl₂, and in an earlier test by 38 in VN."}, "notes": ["The spectrum is that of independent particles, without local fields or spin–orbit coupling. The free electrons' damping isn't calculated, but taken as 0.1 eV. The transitions between bands are smeared by 0.1 eV, and their lifetimes, which would smooth peaks and dips, are left out.", "A reflectance is a flat surface's at normal incidence, and the colour is that of its mirror reflection in daylight. They and ε are means over polarisations. The film is free-standing and has that mean ε, and the sunlight is AM1.5G. The sphere is far smaller than the wavelength, and a value for a range is a mean over photon energy.", "The lowest plasmon is taken as the first energy at which ε₁ rises through zero with an ε₂ under 2, or under 5 if that zero is sharp. The strongest peak of energy loss can lie far higher. Over 8 eV ε₁ often grazes zero, so the plasmon can be many eV wide, and another zero could have counted. Its energy hasn't been tested against measurement."], "structure": {"cell": {"a": 8.159, "c": 3.818}, "sites": [["Y", "4g", 0.1564, 0.6564, 0], ["Ni", "2a", 0, 0, 0], ["Ni", "8j", 0.0782, 0.2118, 0.5], ["C", "2b", 0, 0, 0.5], ["C", "4h", 0.4408, 0.9408, 0.5]], "relaxed_in": "r²SCAN", "starting_structure": "a guess, made by putting other elements into another crystal's structure, and relaxing or resizing it with learned potentials"}, "values": {"unscreened_plasma_energy_of_free_electrons_eV": 1.64, "polarisation_of_plasmon_and_onset": "none, as they are those of the mean ε", "lowest_plasmon_eV": 12.86, "interband_onset_eV": null, "reflectance_percent": {"450 nm": 40, "550 nm": 44, "633 nm": 51, "650 nm": 53}, "permittivity_at_633_nm": {"ε1": -3.0, "ε2": 14}, "interband_ε2": {"0.5 eV": 57, "0.75 eV": 39, "1 eV": 26, "1.25 eV": 27, "1.5 eV": 25, "2 eV": 13, "3 eV": 9.9, "5 eV": 7.4}, "plasmonic_quality_−ε1/ε2_at_633_nm": 0.22, "colour_CIELAB": {"L*": 73, "a*": 4, "b*": 5, "C*": 6}, "sunlight_absorbed_by_an_opaque_piece_percent": 49, "daylight_through_a_10_nm_film_percent": 37, "width_of_hyperbolic_range_eV": 0.0, "absorption_of_a_small_sphere_in_water_um2_per_um3": {"400 to 700 nm": 19, "700 to 1350 nm": 6.2}, "mean_interband_ε2_from_800_to_2500_nm": 33}, "ground_state": {"method": "r²SCAN", "program": "dft", "energy_above_hull_meV_per_atom": 0, "magnetic_order": "none"}, "notes_on_the_results": {"notes": ["The free electrons' plasma energy is 1.64 eV (1.6 across c and 1.7 along c). The mean ε₁ first rises through zero at 0.78 eV, but with an ε₂ of 38 that is too damped to count as a plasmon. The lowest zero that is sharp, or has little loss, is the plasmon at 12.86 eV.", "The mean ε₂ of the transitions between bands is already over 1 at 0.3 eV, the lowest energy that is looked at, so no onset is given. A clear window, in which it stays under 1 just above the plasmon, is looked for only where the plasmon lies under 5 eV.", "At 633 nm, by axis, ε is −5.5 + 16i across c and 1.9 + 9.7i along c. Depending on the polarisation, it reflects 58% across c and 38% along c, a contrast of 20 points.", "The absorption of a small sphere of it in water has no strong, clear peak between 0.5 and 5 eV, but rises to 48 μm² per μm³ by 5 eV. The sphere's plasmon needs ε₁ near −3.5 and a small ε₂.", "From 1.48 eV to 2.64 eV, ε₁ is negative for one polarisation and positive for another, and that is the widest of several such stretches. But to count as hyperbolic it has to be larger in size than ε₂ in both, and no such range is 0.05 eV wide. Within that stretch it comes nearest at 2.06 eV, where ε is −3.7 + 14i across c and 2.3 + 8.5i along c."]}, "run_times": {"this_property": ["r²SCAN single point with independent-particle optics (20 atoms, 224 k-points, 112-point k-mesh for the optics, 276 bands, k·p interpolation between the k-points): 4.0 min on 4 vCPUs (Intel Xeon)."]}}